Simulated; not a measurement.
{"formula": "LuAl3", "space_group": "Pm-3m", "property": "relaxed structure and formation energy", "method": {"name": "r²SCAN", "program": "dft", "known_error": "On alloys and other crystals with few anions or none in our tests, it missed measured formation enthalpies by 0.05 eV per atom and volumes by 1.5% on average. Its competing phases and elements may have used one too. Put on one zero, their energies agreed within 0.13 meV per atom in nine of ten, but about one magnetic run in fifty ended in another state."}, "notes": ["A learned potential took the relaxation's first steps, and DFT finished it. No distortion of lower symmetry was looked for, except any that an order of spins or orbitals brings, so the crystal may be unstable against one.", "The hull is built from a list of measured and predicted phases of these elements, in the same method. Most of those were relaxed by a learned potential and then loosely by DFT, which in a few left the potential's cell as it was.", "The states at the Fermi level are averaged over about 0.1 eV.", "The formation energy is relative to hcp Lu (ferromagnetic in r²SCAN, unlike the real metal; the moments lower it by about 25 meV per atom) and fcc Al."], "caution": "Some of these results are doubtful; see the notes after them.", "values": {"formation_energy_eV_per_atom": -0.449, "energy_above_hull_meV_per_atom": 0, "cohesive_energy_eV_per_atom": 4.23, "band_gap_eV": 0.0, "states_at_fermi_level_per_eV_per_atom": 0.28, "unenhanced_sommerfeld_coefficient_mJ_per_K2_per_mol_of_atoms": 0.65, "density_g_per_cm3": 5.91, "volume_Å3_per_atom": 17.99, "magnetic_order": "none", "dimensions_of_bonding": 3, "is_polar": false, "nearest_neighbours_Å": {"Lu–Al": 2.94}, "neighbours": {"Lu": "12 Al at 2.94 Å [cuboctahedron]", "Al": "4 Lu at 2.94 Å and 8 Al at 2.94 Å [cuboctahedron]"}, "lowest_mixture_of_other_formulas": [{"formula": "LuAl2", "space_group": "Fd-3m", "share_of_atoms": 0.75, "formation_energy_eV_per_atom": -0.543, "structure_is_from": "the Materials Project"}, {"formula": "Al", "share_of_atoms": 0.25}], "energy_above_that_mixture_meV_per_atom": -42}, "measured": ["The measured Sommerfeld coefficient is 4 mJ/K² per mole of formula units, at low temperatures, by relaxation calorimetry, on a single crystal (Cornelius et al., Physical Review Letters, 2002).", "Measured: Sommerfeld coefficient 1 mJ/(K² mol of atoms) (at low temperatures, by relaxation calorimetry, on a single crystal)."], "structure": {"cell": {"a": 4.159}, "sites": [["Lu", "1a", 0, 0, 0], ["Al", "3c", 0, 0.5, 0.5]], "relaxed_in": "r²SCAN", "before_relaxation": {"source": "a calculated one from the Materials Project", "space_group": "Pm-3m", "cell": {"a": 4.169}, "sites": [["Lu", "1a", 0, 0, 0], ["Al", "3c", 0, 0.5, 0.5]]}}, "notes_on_the_results": {"notes": ["Learned potentials relaxed some other structures of this formula and put them higher, and DFT didn't calculate them, so one may still be lower. The nearest are in space groups R-3m and P6_3/mmc, and are estimated to lie about 20 and 25 meV per atom higher.", "The relaxed crystal is itself among the listed phases, one from the Materials Project, and the Materials Project or the COD lists a sample in its space group.", "No moments survive from a start with parallel spins."]}, "run_times": {"relaxation_and_ground_state": ["r²SCAN single point, 3 runs (4 atoms): from 3 s (500 k-points, spin-polarised, light settings) to 5 s (500 k-points, light settings) on 4 vCPUs, summing to 12 s.", "r²SCAN relaxation, 2 runs (4 atoms): 4 s (500 k-points, 5 steps) and 9 s (2,916 k-points, 4 steps) on 4 vCPUs (Intel Xeon 6975P-C).", "r²SCAN single point with band energies (4 atoms, 686 k-points, bands at 118 k-points): 6 s on 4 vCPUs (Intel Xeon Platinum 8488C).", "Together these used 2.1 vCPU-minutes."]}}